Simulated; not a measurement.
{"material": "amorphous SiO₂/largely crystalline HfO₂ with an oxide layer of 75% B and 25% Ga", "family": "dipole layers between amorphous silica and largely crystalline hafnia", "design": {"dopant": "B", "codopant": "Ga", "share": 25}, "added_cations_1e14_per_cm2": {"B": 5.44, "Ga": 1.81}, "method": "Learned potentials made this structure. NEP89 quenched the two films, and PET-MAD relaxed them, and then, with every mass set to 25 u, melted the middle of the stack at 5000 K, held it at 3200 K for 4.5 ps, cooled it to 1400 K in 9 ps and then to 100 K, and relaxed it. r²SCAN at 500 eV (PAW, Γ point, dipole correction) then relaxed it for up to 12 steps, towards 0.12 eV/Å. Atoms tagged 0 stayed where the potentials put them, and those tagged 2 moved as one body. The undoped stacks' and crystalline oxides' values were calculated beforehand in the DFT code, with the same PAW files. A threshold shift is the vacuum step of a blank, which is the same stack with a layer of HfO₂, less this stack's.", "check_against_measurements": "This method missed its check: for six elements, differences between mean shifts were 0.32 V off, where 0.25 was allowed and predicting no change gives 0.44. That supports a large change's direction, and not its size. The other quantities are unchecked. No measured shift was compared for B. No measured shift was compared for Ga.", "limits": "There is no silicon channel, gate metal or fixed charge, and the layer was put at the interface by hand. The potentials have no explicit long-range electrostatics. PET-MAD's energies favour large dipoles more than r²SCAN's do, so it probably exaggerates differences between layers. The slab's free faces can set its gap. The melt's height is fixed by an assumed volume for each oxide, which the added thickness mostly repeats.", "note": "This is one small glass. Its step scatters from glass to glass by 0.6 to 1.2 V, depending on the layer, so only the mean of many is a prediction. A state's shares are as the DFT code divides it among the atoms, and another division would give other shares.", "zero_of_the_shifts": "The blank only adds HfO₂ to HfO₂, which should shift nothing, yet its vacuum step lies 0.26 ± 0.05 V from that of the stack with no layer, for an unknown cause. So the zero of these shifts is unsure by about that much, and those from the blank were mostly more negative than the measured ones.", "threshold_shift_of_all_cells_V": {"mean": 0.026, "standard_error": 0.08, "cells": 128, "mean_from_the_stack_with_no_layer": 0.29}, "r2SCAN": {"vacuum_step_hafnia_less_silica_eV": -3.348, "slab_gap_eV": 2.296, "highest_filled_state_shares": {"O": 0.95, "Si": 0.04, "Hf": 0.0, "B": 0.01, "Ga": 0.0}, "lowest_empty_state_shares": {"O": 0.4, "Si": 0.0, "Hf": 0.6, "B": 0.0, "Ga": 0.0}, "threshold_shift_V": 1.726, "largest_force_left_eV_per_angstrom": 0.05, "dopants": {"B": {"effective_coordination_number": 2.75, "oxygen_bond_angstrom": 1.347, "share_of_its_oxygens_on_Si": 0.2, "share_of_its_oxygens_on_Hf": 0.47}, "Ga": {"effective_coordination_number": 3.93, "oxygen_bond_angstrom": 1.845, "share_of_its_oxygens_on_Si": 0.0, "share_of_its_oxygens_on_Hf": 0.71}}, "Si_O_Si_bridges": 46, "oxygens_on_one_Si": 5, "O_O_bonds": 0}, "structure_from_the_learned_potentials": {"cell_angstrom": [10.5, 10.5, 28.0], "elements": "O Si O Si O O O Si Si Si Si O O O O O O O Si O O O O O O O O Si Si O O O Si Si Si Si O O O O O Si O Si Si O O Si O O O Si Si Si O O Si O O O O O O O O O O Si Si O O Si O O O O Hf O Hf O Hf O O O O O O O Hf O O O O Hf O Hf Hf Hf Hf Hf O O O O O O O O Hf Hf O O O O O O O O Hf Hf O O Hf O Hf O O Hf O Hf O Hf O O Hf O Hf O Hf Hf O Hf O O B B Ga O O O O O O O B O O O B O B B O Ga", "tags": "11100011011101111000110011011101001011001111000111100000000100000100000112211211111112122112122122112222121111211122211212222222211211212212112211111111111111111111", "positions_angstrom": [[5.361, 10.052, 13.341], [3.114, 2.29, 11.916], [6.283, 2.363, 9.634], [8.991, 2.382, 6.111], [5.299, 9.043, 7.011], [9.316, 6.219, 5.025], [2.084, 1.329, 12.798], [8.996, 1.789, 11.066], [4.609, 7.704, 7.593], [2.238, 5.13, 11.096], [6.059, 2.131, 11.32], [1.72, 10.189, 9.809], [9.418, 9.768, 7.373], [9.721, 3.26, 11.07], [7.049, 5.292, 9.352], [3.025, 6.56, 11.153], [4.443, 4.953, 9.373], [3.86, 3.095, 7.899], [1.38, 1.75, 6.47], [6.755, 5.609, 5.018], [2.752, 3.889, 12.019], [4.454, 7.74, 9.182], [10.026, 8.776, 5.024], [5.055, 3.831, 5.759], [6.02, 3.877, 11.417], [8.658, 1.274, 9.587], [8.08, 2.36, 7.465], [4.395, 7.417, 10.779], [9.816, 4.858, 11.138], [9.506, 7.339, 13.658], [10.437, 7.407, 7.223], [6.904, 0.054, 15.166], [5.292, 5.45, 5.691], [2.692, 6.386, 6.042], [2.628, 0.848, 9.167], [8.342, 5.941, 8.651], [5.614, 6.432, 11.163], [9.526, 5.561, 9.705], [0.071, 2.704, 6.384], [8.96, 0.892, 5.407], [1.988, 4.554, 9.57], [1.157, 0.055, 13.304], [0.736, 5.438, 11.643], [0.425, 9.866, 10.701], [9.948, 10.167, 5.875], [8.339, 5.241, 7.21], [8.464, 3.611, 5.192], [7.369, 1.621, 8.715], [10.181, 0.698, 11.317], [0.967, 9.36, 12.173], [4.656, 2.11, 12.321], [4.161, 2.634, 6.377], [5.199, 0.071, 7.525], [8.218, 5.172, 5.591], [0.951, 0.298, 5.872], [2.693, 2.35, 5.705], [10.4, 7.28, 5.592], [2.547, 5.174, 7.135], [3.906, 0.121, 8.504], [10.134, 8.802, 9.73], [8.208, 7.57, 8.492], [5.4, 6.366, 7.058], [3.919, 6.022, 5.008], [6.625, 0.3, 8.233], [1.715, 1.569, 8.034], [2.959, 1.894, 10.341], [4.995, 1.237, 6.399], [9.597, 8.398, 8.223], [3.162, 4.442, 8.463], [3.12, 7.67, 6.936], [1.366, 6.71, 5.191], [5.795, 5.03, 10.332], [0.142, 6.22, 19.381], [1.832, 9.718, 22.988], [1.833, 6.22, 22.992], [2.839, 2.963, 18.618], [9.009, 0.81, 15.484], [1.83, 2.717, 22.988], [6.583, 9.882, 17.208], [10.005, 7.452, 16.843], [6.717, 6.169, 17.59], [7.645, 1.915, 11.958], [7.661, 2.548, 15.492], [8.705, 9.274, 16.075], [2.081, 6.04, 15.949], [4.237, 4.47, 20.978], [5.733, 7.97, 17.466], [9.486, 4.475, 20.977], [2.983, 7.968, 22.563], [10.405, 0.746, 17.237], [3.079, 9.843, 18.439], [9.49, 7.967, 20.979], [8.158, 6.309, 18.93], [2.979, 0.968, 22.561], [6.758, 0.97, 21.175], [4.237, 8.157, 18.819], [0.397, 9.718, 21.458], [5.648, 6.219, 21.463], [4.155, 4.469, 18.891], [9.573, 7.948, 18.949], [9.483, 0.974, 20.976], [1.512, 4.47, 21.174], [9.523, 9.722, 22.926], [9.521, 2.722, 22.928], [5.378, 6.23, 19.332], [9.525, 6.219, 22.934], [7.894, 0.961, 17.404], [10.22, 0.426, 14.009], [2.934, 9.887, 16.192], [9.375, 4.53, 18.879], [6.762, 4.471, 21.172], [5.417, 1.14, 17.391], [0.148, 2.582, 19.194], [5.434, 9.775, 19.281], [4.233, 0.969, 20.978], [7.084, 6.219, 22.991], [4.274, 9.72, 22.936], [3.057, 6.063, 18.187], [6.796, 2.749, 17.548], [8.229, 0.97, 22.56], [0.089, 9.664, 19.381], [4.274, 6.217, 22.932], [8.233, 7.969, 22.562], [1.517, 7.969, 21.172], [2.979, 4.467, 22.562], [7.081, 2.721, 22.989], [6.764, 7.968, 21.174], [5.644, 2.721, 21.462], [7.083, 9.718, 22.989], [9.26, 0.738, 18.903], [8.111, 9.36, 18.671], [5.645, 9.718, 21.463], [2.647, 1.269, 16.837], [8.143, 2.813, 19.026], [0.394, 2.72, 21.459], [5.51, 4.484, 17.339], [8.231, 4.47, 22.562], [1.508, 0.969, 21.171], [3.961, 1.156, 18.759], [0.396, 6.22, 21.462], [8.094, 4.523, 17.119], [1.045, 2.436, 17.332], [4.239, 7.975, 20.981], [4.271, 2.719, 22.93], [8.796, 7.947, 16.215], [5.296, 9.938, 11.949], [0.329, 5.908, 16.208], [9.758, 5.293, 14.721], [8.163, 9.061, 12.37], [5.777, 0.371, 11.121], [4.565, 8.82, 11.548], [0.237, 4.451, 17.338], [7.771, 7.078, 16.085], [8.888, 5.354, 12.45], [5.722, 10.173, 14.594], [10.31, 2.589, 15.645], [3.075, 7.951, 16.929], [5.386, 2.775, 19.316], [2.714, 6.637, 16.979], [1.957, 9.849, 14.556], [8.844, 8.24, 12.948], [9.383, 5.962, 13.535], [4.827, 9.777, 15.646], [8.948, 3.813, 15.555]]}, "structure_after_r2SCAN": {"cell_angstrom": [10.5, 10.5, 28.0], "elements": "O Si O Si O O O Si Si Si Si O O O O O O O Si O O O O O O O O Si Si O O O Si Si Si Si O O O O O Si O Si Si O O Si O O O Si Si Si O O Si O O O O O O O O O O Si Si O O Si O O O O Hf O Hf O Hf O O O O O O O Hf O O O O Hf O Hf Hf Hf Hf Hf O O O O O O O O Hf Hf O O O O O O O O Hf Hf O O Hf O Hf O O Hf O Hf O Hf O O Hf O Hf O Hf Hf O Hf O O B B Ga O O O O O O O B O O O B O B B O Ga", "tags": "11100011011101111000110011011101001011001111000111100000000100000100000112211211111112122112122122112222121111211122211212222222211211212212112211111111111111111111", "positions_angstrom": [[5.616, 10.008, 13.21], [3.206, 2.306, 11.865], [6.345, 2.404, 9.617], [8.991, 2.382, 6.111], [5.299, 9.043, 7.011], [9.316, 6.219, 5.025], [2.189, 1.336, 12.74], [9.035, 1.766, 11.018], [4.609, 7.704, 7.593], [2.272, 5.128, 11.086], [6.112, 2.138, 11.285], [1.759, 10.195, 9.782], [9.418, 9.768, 7.373], [9.737, 3.249, 11.029], [7.068, 5.312, 9.391], [3.015, 6.579, 11.162], [4.44, 4.943, 9.401], [3.86, 3.095, 7.899], [1.38, 1.75, 6.47], [6.755, 5.609, 5.018], [2.838, 3.901, 12.002], [4.459, 7.724, 9.181], [10.026, 8.776, 5.024], [5.055, 3.831, 5.759], [6.051, 3.876, 11.425], [8.673, 1.22, 9.564], [8.08, 2.36, 7.465], [4.394, 7.42, 10.769], [9.847, 4.844, 11.065], [9.646, 7.434, 13.43], [10.437, 7.407, 7.223], [7.163, 0.108, 14.991], [5.292, 5.45, 5.691], [2.692, 6.386, 6.042], [2.646, 0.865, 9.146], [8.342, 5.941, 8.651], [5.594, 6.425, 11.187], [9.579, 5.552, 9.643], [0.071, 2.704, 6.384], [8.96, 0.892, 5.407], [1.991, 4.547, 9.575], [1.318, 0.027, 13.185], [0.76, 5.386, 11.647], [0.461, 9.864, 10.644], [9.948, 10.167, 5.875], [8.339, 5.241, 7.21], [8.464, 3.611, 5.192], [7.388, 1.607, 8.696], [10.25, 0.708, 11.27], [1.054, 9.333, 12.09], [4.727, 2.091, 12.318], [4.161, 2.634, 6.377], [5.199, 0.071, 7.525], [8.218, 5.172, 5.591], [0.951, 0.298, 5.872], [2.693, 2.35, 5.705], [10.4, 7.28, 5.592], [2.547, 5.174, 7.135], [3.906, 0.121, 8.504], [10.169, 8.783, 9.716], [8.208, 7.57, 8.492], [5.4, 6.366, 7.058], [3.919, 6.022, 5.008], [6.625, 0.3, 8.233], [1.715, 1.569, 8.034], [3.022, 1.92, 10.304], [4.995, 1.237, 6.399], [9.597, 8.398, 8.223], [3.162, 4.442, 8.463], [3.12, 7.67, 6.936], [1.366, 6.71, 5.191], [5.802, 5.03, 10.344], [0.474, 6.35, 19.121], [2.159, 9.828, 22.722], [2.16, 6.331, 22.727], [3.164, 3.08, 18.361], [9.22, 0.902, 15.298], [2.157, 2.828, 22.723], [6.877, 9.971, 17.043], [10.322, 7.534, 16.56], [7.045, 6.264, 17.31], [7.692, 1.889, 11.931], [7.899, 2.642, 15.282], [8.964, 9.368, 15.976], [2.384, 6.179, 15.641], [4.564, 4.581, 20.713], [6.043, 8.052, 17.217], [9.814, 4.586, 20.712], [3.31, 8.079, 22.298], [10.707, 0.858, 16.998], [3.406, 9.955, 18.239], [9.817, 8.078, 20.713], [8.483, 6.434, 18.654], [3.306, 1.079, 22.295], [7.085, 1.081, 20.91], [4.548, 8.241, 18.561], [0.724, 9.829, 21.193], [5.975, 6.33, 21.197], [4.489, 4.57, 18.625], [9.898, 8.073, 18.669], [9.81, 1.085, 20.71], [1.839, 4.581, 20.908], [9.85, 9.833, 22.661], [9.848, 2.833, 22.663], [5.697, 6.335, 19.08], [9.852, 6.33, 22.669], [8.176, 1.054, 17.219], [10.397, 0.412, 13.884], [3.178, 9.966, 16.003], [9.72, 4.658, 18.592], [7.089, 4.582, 20.907], [5.725, 1.267, 17.165], [0.489, 2.701, 18.938], [5.761, 9.855, 19.018], [4.56, 1.08, 20.713], [7.411, 6.33, 22.726], [4.601, 9.831, 22.671], [3.384, 6.094, 17.868], [7.108, 2.854, 17.301], [8.556, 1.081, 22.295], [0.435, 9.767, 19.12], [4.601, 6.328, 22.666], [8.56, 8.079, 22.297], [1.844, 8.08, 20.907], [3.306, 4.578, 22.297], [7.408, 2.832, 22.724], [7.091, 8.079, 20.909], [5.971, 2.832, 21.197], [7.41, 9.829, 22.723], [9.589, 0.849, 18.654], [8.43, 9.489, 18.522], [5.972, 9.829, 21.198], [2.939, 1.364, 16.62], [8.48, 2.952, 18.763], [0.721, 2.831, 21.194], [5.848, 4.579, 17.092], [8.558, 4.581, 22.296], [1.835, 1.08, 20.906], [4.255, 1.288, 18.49], [0.723, 6.331, 21.197], [8.435, 4.637, 16.855], [1.341, 2.549, 17.055], [4.566, 8.086, 20.716], [4.598, 2.83, 22.665], [9.096, 8.033, 15.976], [5.368, 9.938, 11.835], [0.635, 5.994, 15.885], [10.012, 5.388, 14.473], [8.326, 9.155, 12.12], [5.785, 0.397, 11.011], [4.575, 8.841, 11.507], [0.599, 4.575, 17.077], [8.081, 7.158, 15.816], [8.906, 5.415, 12.335], [5.97, 10.216, 14.444], [10.542, 2.689, 15.412], [3.315, 8.053, 16.762], [5.709, 2.885, 19.08], [3.001, 6.723, 16.703], [2.145, 9.831, 14.42], [8.988, 8.326, 12.704], [9.524, 6.061, 13.33], [5.07, 9.891, 15.509], [9.192, 3.907, 15.26]]}, "run_times": ["melt and quench of 2 cells with the learned potential PET-MAD, 64 runs (164 atoms): 2,203 to 5,410 s each on 4 vCPUs (AMD EPYC, Intel Xeon).", "r²SCAN relaxation, 128 runs (164 atoms): 99 to 746 s each on 16 vCPUs (AMD EPYC, Intel Xeon).", "HSE06 single point, 4 runs (164 atoms): 382 to 985 s each on 16 vCPUs (AMD EPYC, Intel Xeon)."]}